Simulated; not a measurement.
{"formula": "Ca2Cu(SeO2Cl)2(SeO3)2", "space_group": "P-1", "property": "relaxed structure and formation energy", "method": {"name": "r²SCAN+U (U = 3 eV on Cu)", "program": "dft", "known_error": "On oxides, oxysalts and halides of mono- and divalent Cu in our tests, each left out of the fit of its elements' energies, it missed measured formation enthalpies by 0.02 eV per atom on average. Its competing phases and elements may have used any of our builds. Put on one zero, their energies agreed within 0.13 meV per atom in nine of ten, but about one magnetic run in fifty ended in another state."}, "notes": ["The hull is built from a list of measured and predicted phases of these elements, in the same method. Most of those were relaxed by a learned potential and then loosely by DFT, which in a few left the potential's cell as it was.", "The energies of the metals with a U, and of O₂, F₂ and Cl₂, each have a shift that is fitted to measured formation enthalpies.", "A label such as Se1 counts that element's sites, in the structure's order.", "Our list of phases has no other structure of this formula, so none was compared.", "Its gap is called direct or indirect in the zone of the magnetic cell, which is twice as large as the crystal's primitive cell and folds its bands.", "In our tests on ten oxides and oxychlorides of divalent Cu, the gap in r²SCAN with a U missed measured ones by 0.4 eV on average, and was from 1.0 too narrow to 0.4 too wide.", "r²SCAN+U can choose the wrong magnetic order, or give one to a crystal that really has none."], "caution": "Some of these results are doubtful; see the notes after them.", "values": {"formation_energy_eV_per_atom": -1.51, "energy_above_hull_meV_per_atom": 9, "band_gap_eV": 2.56, "gap_is_direct": false, "least_direct_gap_eV": 2.59, "density_g_per_cm3": 3.66, "volume_Å3_per_atom": 16.47, "magnetic_order": "antiferromagnetic", "kind_of_order_is_decided_in_this_method": true, "net_moment_μB_per_formula_unit": 0.0, "dimensions_of_bonding": 3, "is_polar": false, "nearest_neighbours_Å": {"Se–O": 1.65, "Cu–O": 1.97, "Ca–O": 2.31, "Se–Cl": 2.38}, "neighbours": {"Ca": "7 O at 2.31 to 2.52 Å", "Cu": "4 O at 1.97 Å and 2 Cl at 2.84 Å [CuO₄Cl₂ octahedron, uneven bonds, angles 82 to 98°]", "Se1": "2 O at 1.65 and 1.66 Å (105° apart) and 1 Cl at 2.38 Å", "Se2": "3 O (1 at 1.68, 1 at 1.72 and 1 at 1.74 Å) [SeO₃ trigonal pyramid]", "Cl": "1 Se at 2.38 Å and 1 Cu at 2.84 Å (Se–Cl–Cu 107°)", "O1 and O4": "1 Se at 1.72 to 1.74 Å, 1 Cu at 1.97 Å (Se–O–Cu 121 to 123°) and 1 Ca at 2.35 to 2.52 Å", "O2 and O5": "1 Se at 1.66 to 1.68 Å and 2 Ca at 2.36 to 2.52 Å", "O3": "1 Se at 1.65 Å and 1 Ca at 2.31 Å"}, "shortest_distances_of_other_pairs_Å": {"Ca–Cu": 3.41, "Ca–Ca": 3.61}, "lowest_mixture_of_other_formulas": [{"formula": "CaSe2O5", "space_group": "Pbca", "share_of_atoms": 0.842, "formation_energy_eV_per_atom": -1.663, "structure_is_from": "the Materials Project"}, {"formula": "CuCl2", "space_group": "C2/m", "share_of_atoms": 0.158, "formation_energy_eV_per_atom": -0.75, "structure_is_from": "the Materials Project"}], "energy_above_that_mixture_meV_per_atom": 9}, "structure": {"cell": {"a": 5.302, "b": 7.308, "c": 9.01, "alpha": 67.31, "beta": 77.95, "gamma": 79.47}, "sites": [["Ca", "2i", 0.1906, 0.0919, 0.5951], ["Cu", "1a", 0, 0, 0], ["Se", "2i", 0.2665, 0.5368, 0.6617], ["Se", "2i", 0.4084, 0.1326, 0.1462], ["Cl", "2i", 0.1043, 0.5794, 0.1443], ["O", "2i", 0.1413, 0.0103, 0.1825], ["O", "2i", 0.147, 0.7701, 0.5662], ["O", "2i", 0.2596, 0.416, 0.5419], ["O", "2i", 0.3358, 0.0525, 0.8565], ["O", "2i", 0.4208, 0.1237, 0.3343]], "relaxed_in": "r²SCAN+U (U = 3 eV on Cu)", "before_relaxation": {"source": "a calculated one from the Open Quantum Materials Database", "space_group": "P-1", "cell": {"a": 5.213, "b": 7.138, "c": 8.764, "alpha": 68.83, "beta": 77.18, "gamma": 77.97}, "sites": [["Ca", "2i", 0.1863, 0.0926, 0.6023], ["Cu", "1a", 0, 0, 0], ["Se", "2i", 0.3362, 0.5592, 0.6413], ["Se", "2i", 0.4041, 0.1638, 0.1344], ["Cl", "2i", 0.0718, 0.5829, 0.17], ["O", "2i", 0.122, 0.0491, 0.1766], ["O", "2i", 0.1728, 0.7837, 0.5411], ["O", "2i", 0.3137, 0.4095, 0.5221], ["O", "2i", 0.3476, 0.0465, 0.8615], ["O", "2i", 0.4283, 0.1606, 0.328]]}}, "notes_on_the_results": {"notes": ["DFT reaches this structure both by itself and after a learned potential has taken the relaxation's first steps. No distortion of lower symmetry was looked for, except any that an order of spins or orbitals brings, so the crystal may be unstable against one.", "The crystal's relaxation moved far from the starting structure.", "Through its 7 O, Ca shares edges with 2 Ca, 1 Cu and 1 Se, and corners with 5 Se. Through its 2 Cl and 4 O, Cu shares edges with 2 Ca, and corners with 6 Se. Through its 1 Cl and 2 O, Se1 shares corners with 3 Ca and 1 Cu. Through its 3 O, Se2 shares an edge with 1 Ca, and corners with 2 Ca and 2 Cu.", "The formation energy is relative to fcc Ca, Cu's fitted energy, trigonal Se, Cl₂'s fitted energy and O₂'s fitted energy.", "Occupations of the d shells' natural orbitals, out of 1 for each spin, with U = 3 eV on Cu: Cu, majority 1.00 × 3, 0.99 × 2 and minority 1.00 × 3, 0.99, 0.32.", "The electrons with a U may settle in several states, and this is the lowest that a search found in this cell."]}, "run_times": {"relaxation_and_ground_state": ["The learned potential PET-MAD, first guess at the structure, which DFT may not use (19 atoms): 17 s on 4 vCPUs (Intel Xeon).", "r²SCAN+U single point, 21 runs (spin-polarised): from 10 s (19 atoms, 48 k-points, light settings) to 2.5 min (38 atoms, 72 k-points) on 16 vCPUs, summing to 11 min.", "r²SCAN+U single point (19 atoms, 45 k-points, light settings): 18 s on 4 vCPUs (Intel Xeon).", "r²SCAN+U search for the lowest filling of the orbitals, 2 runs (19 atoms, 12 k-points, spin-polarised, light settings): 24 to 40 s each on 4 vCPUs (Intel Xeon).", "r²SCAN+U search for the lowest filling of the orbitals (38 atoms, 8 k-points, spin-polarised, light settings): 23 s on 16 vCPUs (Intel Xeon).", "r²SCAN+U relaxation, 2 runs (19 atoms, spin-polarised): 31 s (24 k-points, 10 steps) and 33 s (45 k-points, 8 steps) on 16 vCPUs (Intel Xeon).", "r²SCAN+U single point with band energies, 2 runs (38 atoms, 72 k-points, spin-polarised): 2.1 min (bands at 77 k-points) and 2.5 min (bands at 89 k-points) on 16 vCPUs (Intel Xeon).", "Together these used 4.6 vCPU-hours."]}}